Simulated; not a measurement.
{"formula": "Cu8Zn2Si", "space_group": "C2/m", "property": "optical response and colour of a metal", "method": {"name": "r²SCAN", "program": "dft", "known_error": "In our tests on 21 metals, its reflectance near 633 nm missed the measured one by 4 percentage points in the median, but by 19 to 28 in copper, TiN and AuAl₂, and in an earlier test by 38 in VN."}, "notes": ["The spectrum is that of independent particles, without local fields or spin–orbit coupling. The free electrons' damping isn't calculated, but taken as 0.1 eV. The transitions between bands are smeared by 0.1 eV, and their lifetimes, which would smooth peaks and dips, are left out.", "A reflectance is a flat surface's at normal incidence, and the colour is that of its mirror reflection in daylight. They and ε are means over polarisations. The film is free-standing and has that mean ε, and the sunlight is AM1.5G. The sphere is far smaller than the wavelength, and a value for a range is a mean over photon energy.", "r²SCAN puts the filled d bands of Cu too high, so any transitions from them begin too low, in a true metal by some tenths of an eV.", "The lowest plasmon is taken as the first energy at which ε₁ rises through zero with an ε₂ under 2, or under 5 if that zero is sharp. The strongest peak of energy loss can lie far higher. Over 8 eV ε₁ often grazes zero, so the plasmon can be many eV wide, and another zero could have counted. Its energy hasn't been tested against measurement."], "structure": {"cell": {"a": 12.946, "b": 3.664, "c": 5.714, "beta": 105.91}, "sites": [["Cu", "4i", 0.0891, 0, 0.4423], ["Cu", "4i", 0.1782, 0, 0.911], ["Cu", "4i", 0.3638, 0, 0.8227], ["Cu", "4i", 0.4573, 0, 0.2732], ["Zn", "4i", 0.2784, 0, 0.3596], ["Si", "2a", 0, 0, 0]], "relaxed_in": "r²SCAN", "starting_structure": "a calculated one from the Alexandria database"}, "values": {"unscreened_plasma_energy_of_free_electrons_eV": 7.39, "least_unscreened_plasma_energy_over_polarisations_eV": 6.94, "polarisation_of_plasmon_and_onset": "none, as they are those of the mean ε", "lowest_plasmon_eV": 13.91, "interband_onset_eV": null, "reflectance_percent": {"450 nm": 48, "550 nm": 65, "633 nm": 83, "650 nm": 84}, "permittivity_at_633_nm": {"ε1": -14, "ε2": 5.9}, "interband_ε2": {"0.5 eV": 93, "0.75 eV": 59, "1 eV": 30, "1.25 eV": 14, "1.5 eV": 7.5, "2 eV": 5.1, "3 eV": 10, "5 eV": 6.5}, "plasmonic_quality_−ε1/ε2_at_633_nm": 2.4, "colour_CIELAB": {"L*": 85, "a*": 7, "b*": 17, "C*": 19}, "sunlight_absorbed_by_an_opaque_piece_percent": 21, "daylight_through_a_10_nm_film_percent": 45, "width_of_hyperbolic_range_eV": 0.0, "absorption_of_a_small_sphere_in_water_um2_per_um3": {"400 to 700 nm": 25, "700 to 1350 nm": 1.3}, "mean_interband_ε2_from_800_to_2500_nm": 36}, "ground_state": {"method": "r²SCAN", "program": "dft", "energy_above_hull_meV_per_atom": 14, "magnetic_order": "none"}, "notes_on_the_results": {"notes": ["The free electrons' plasma energy is 7.39 eV (7.6 along b, 7.6 at 48° from a and 6.9 at 32° from c). With the transitions between bands, the lowest plasmon lies at 13.91 eV, where the mean ε₁ rises through zero and ε₂, with the free electrons' part, is 1.4.", "Up to 8 eV, the mean ε₂ of the transitions between bands has a local peak of 10 at 3.0 eV. It is already over 1 at 0.3 eV, the lowest energy that is looked at, so no onset is given. A clear window, in which it stays under 1 just above the plasmon, is looked for only where the plasmon lies under 5 eV.", "The absorption of a small sphere of it in water has no strong, clear peak between 0.5 and 5 eV, but rises to 75 μm² per μm³ by 5 eV. The sphere's plasmon needs ε₁ near −3.5 and a small ε₂."]}, "run_times": {"this_property": ["r²SCAN single point with independent-particle optics (11 atoms, 450 k-points, 135 bands, k·p interpolation between the k-points): 57 s on 16 vCPUs (AMD EPYC)."]}}